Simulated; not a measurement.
{"formula": "Na2HgPuO6", "space_group": "Pnnm", "property": "magnetic ground state among collinear orders", "method": {"name": "r²SCAN", "program": "dft", "known_error": "On compounds of Ce, Yb and the actinides in our tests, it told rightly whether a magnet has a net moment or is an antiferromagnet in 29 of 41, and gave moments to 30 of 43 that have no magnetic order."}, "notes": ["The moments are spins alone, and a site's is that within a sphere whose radius is about 0.4 of its atom's shortest bond.", "A label such as O1 counts that element's sites, in the structure's order.", "The values with spin–orbit coupling rest on a further run, with no atom moved and the spins started along c. All the others leave it out. A small change in an actinide's spin doesn't show that the coupling matters little.", "A partly filled 5f shell has several states in r²SCAN, and a calculation can end in one that is up to 0.1 eV per atom above the lowest, with another gap and another ranking of the magnetic orders.", "The moments on plutonium are the spins alone, without the orbital moment, which opposes the spin and is usually as large or larger. The real moments on plutonium, and their order, may be quite different, or they may vanish.", "r²SCAN can give a metal moments that are too large, or that the real one lacks, and can choose the wrong order."], "caution": "Some of these results are doubtful; see the notes after them.", "values": {"magnetic_order": "ferromagnetic", "kind_of_order_is_decided_in_this_method": true, "net_moment_μB_per_formula_unit": 2.0, "magnetisation_T": 0.16, "site_moments_μB": {"Hg": 0.05, "Pu": 1.01, "O1": 0.25}, "spin_polarisation_at_fermi_level_percent": -100, "whole_band_gap_of_the_insulating_spin_eV": 2.22, "with_spin_orbit": {"sizes_of_spin_moments_μB": {"Pu": 0.97, "O": {"from": 0.02, "to": 0.15}}, "net_spin_moment_μB_per_formula_unit": 1.69}, "without_it_on_the_same_k_points": {"sizes_of_spin_moments_μB": {"Pu": 1.01, "O": {"from": 0.03, "to": 0.25}}, "net_spin_moment_μB_per_formula_unit": 2.0}, "list_of_orders": [{"order": "parallel spins", "energy_meV_per_magnetic_atom": 0}, {"order": "spins opposed in none of the Pu–Pu pairs at 5.77 Å, none at 5.83 Å and half at 5.99 Å", "energy_meV_per_magnetic_atom": 14.3}, {"order": "spins opposed in all of the Pu–Pu pairs at 5.77 Å, all at 5.83 Å and half at 5.99 Å", "energy_meV_per_magnetic_atom": 21}, {"order": "spins opposed in half of the Pu–Pu pairs at 5.77 Å, none at 5.83 Å and 1/4 at 5.99 Å", "energy_meV_per_magnetic_atom": 27}]}, "structure": {"cell": {"a": 5.77, "b": 5.829, "c": 8.74}, "sites": [["Na", "4e", 0, 0, 0.2895], ["Hg", "2c", 0, 0.5, 0], ["Pu", "2d", 0, 0.5, 0.5], ["O", "4g", 0.2867, 0.3233, 0], ["O", "8h", 0.1809, 0.3644, 0.3482]], "relaxed_in": "r²SCAN", "starting_structure": "a calculated one from the Alexandria database"}, "ground_state": {"method": "r²SCAN", "program": "dft", "energy_above_hull_meV_per_atom": 113}, "notes_on_the_results": {"notes": ["By their coarse meshes of k-points, the list's energies can be several meV off.", "The polarisation is averaged over about 0.1 eV, and is negative since it favours the minority spin.", "This is the lowest state found from eight collinear starts. The list's distances and energies, per Pu, are from rougher runs with fewer k-points, on the structure relaxed from parallel spins. With the two compared states relaxed and with the full k-points, the best other state lies 13.3 meV per Pu higher. The list leaves out further states, from +28 up.", "It is a half-metal, with its gap in the majority spin. r²SCAN puts the filled 5f levels of plutonium too high and the empty ones too low, which can close a gap, and then makes its magnetic order and spin polarisation unreliable. Such salts are usually insulators, so the real crystal may well have a gap.", "Spin–orbit coupling takes the ground state's density of states at the Fermi level from 0.17 to 0.42 per eV per atom."]}}